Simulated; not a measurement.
{"formula": "Sr7CaTi8O24", "space_group": "Pm-3m", "property": "dielectric response", "method": {"name": "r²SCAN perturbation theory, at 0 K", "program": "dft", "known_error": "In our tests against measurements, in r²SCAN, electronic permittivities over 5, in transition metals' compounds, were typically 16% too high (12 crystals)."}, "notes": ["But for a few atoms, the crystal's cell is nearly 8 copies of a smaller one. The smaller cell's bands and phonon branches are folded into this one's zone, so a gap may be direct, or a state or mode lie at Γ, only by that folding.", "The indices and the reflectance, at normal incidence, hold well below the gap and above the vibrations, and the polarisability is by Clausius and Mossotti's relation.", "Tensors have x along a and y in the plane of a and b, and a Born tensor is that of the atom at its site's listed position, with a row for each direction of the field. An element's sites are numbered in the structure's order.", "The listed frequencies are harmonic, at Γ and transverse, with each degenerate set given once, and a negative one is imaginary. Stability away from Γ wasn't calculated.", "The remaining notes are on the crystal's structure and ground state.", "The gap in r²SCAN is typically 20 to 30% too narrow, by our tests."], "structure": {"cell": {"a": 7.8}, "sites": [["Sr", "1a", 0, 0, 0], ["Sr", "3c", 0, 0.5, 0.5], ["Sr", "3d", 0.5, 0, 0], ["Ca", "1b", 0.5, 0.5, 0.5], ["Ti", "8g", 0.2508, 0.2508, 0.2508], ["O", "12i", 0, 0.2508, 0.2508], ["O", "12j", 0.5, 0.2519, 0.2519]], "relaxed_in": "r²SCAN", "starting_structure": "a calculated one from the Materials Project"}, "values": {"static_permittivity": null, "electronic_permittivity": 5.63, "ionic_permittivity": null, "refractive_index": 2.37, "principal_refractive_indices": [2.373, 2.373, 2.373], "birefringence": 0.0, "reflectance_below_the_gap": 0.166, "electronic_polarisability_Å3_per_formula_unit": 68.8, "static_permittivity_tensor": null, "electronic_permittivity_tensor": [[5.63, 0, 0], [0, 5.63, 0], [0, 0, 5.63]], "born_charges_e": [{"site": "Sr1", "mean": 2.53}, {"site": "Sr2", "mean": 2.51, "tensor": [[2.52, 0, 0], [0, 2.5, 0], [0, 0, 2.5]]}, {"site": "Sr3", "mean": 2.52, "tensor": [[2.51, 0, 0], [0, 2.53, 0], [0, 0, 2.53]]}, {"site": "Ca", "mean": 2.53}, {"site": "Ti", "mean": 7.13, "tensor": [[7.13, 0.01, 0.01], [0.01, 7.13, 0.01], [0.01, 0.01, 7.13]]}, {"site": "O1", "mean": -3.22, "tensor": [[-5.66, 0, 0], [0, -1.99, 0], [0, 0, -1.99]]}, {"site": "O2", "mean": -3.22, "tensor": [[-5.7, 0, 0], [0, -1.98, 0.01], [0, 0.01, -1.98]]}], "infrared_active_frequencies_cm-1": [-94, 93, 108, 112, 135, 161, 173, 269, 324, 443, 488, 541, 764], "permittivity_that_each_adds": null, "other_optical_frequencies_cm-1": [-94, -74, 49, 93, 95, 105, 109, 111, 117, 158, 176, 240, 263, 273, 276, 285, 287, 321, 323, 332, 437, 459, 468, 468, 471, 482, 487, 503, 511, 517, 546, 547, 814, 849], "highest_polar_longitudinal_frequency_cm-1": 787}, "ground_state": {"method": "r²SCAN", "program": "dft", "energy_above_hull_meV_per_atom": 9, "magnetic_order": "none"}, "notes_on_the_results": {"notes": ["The static permittivity is too unsure to count as a result. A vibration at Γ is imaginary, at 94i cm⁻¹, so in r²SCAN the crystal would distort, unless zero-point motion or heat holds it. The ions' response holds only at a minimum. Moving the atoms along the vibration at 94i cm⁻¹ would lower the space group to P4mm, R3m or Amm2, or further, depending on how its components are combined. From the electrons and the real vibrations alone, the static permittivity would be 37.7. That leaves out a polar vibration that came out imaginary or at zero, so a real crystal's value may be far higher for a field along that vibration's dipole.", "The lowest optical vibration's kinetic energy is 62% O, 21% Ti and 14% Ca, and the highest one's 100% O.", "By site, the lowest vibration's kinetic energy is 34% O2, 28% O1, 21% Ti and 14% Ca.", "The structure's symmetry forbids piezoelectricity."]}, "run_times": {"this_property": ["r²SCAN DFPT Γ-point phonons, permittivity and Born charges with their ground state (40 atoms, 32 k-points, further k-points of its own for the field's response): 2.4 min on 16 vCPUs (Intel Xeon)."]}}